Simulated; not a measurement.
{"formula": "Li3Tb2ErSe6", "space_group": "C2/m", "property": "electric field gradients and quadrupole couplings", "method": {"name": "r²SCAN", "program": "our DFT code", "known_error": "In our tests on 74 crystals, 83 quadrupole couplings of various elements lay typically 10% from the measured ones, and within 25% four times in five, though small ones can be far off."}, "notes": ["The gradients are for atoms at rest. Vzz is the tensor's principal value of largest size. A coupling is the size of eQVzz/h, for the isotope's tabulated quadrupole moment Q (Stone, IAEA, INDC(NDS)-0833, 2021). A site's number counts its element's sites in the structure's order.", "Any hyperfine field from the 4f moments of Tb and Er is left out.", "The remaining notes are on the crystal's structure and ground state.", "Tb and Er are calculated as trivalent, with their 4f electrons held in the core, so those moments and levels are left out. Their PAW files are pslibrary's, regenerated with an added f projector that was set by agreement with VASP.", "The gap in r²SCAN is typically 20 to 30% too narrow, by our tests."], "caution": "Some of these results are doubtful; see the notes after them.", "structure": {"cell": {"a": 7.024, "b": 12.165, "c": 6.899, "beta": 109.83}, "sites": [["Li", "2a", 0, 0, 0], ["Li", "4g", 0, 0.3342, 0], ["Tb", "4h", 0, 0.1667, 0.5], ["Er", "2d", 0, 0.5, 0.5], ["Se", "4i", 0.2537, 0, 0.7508], ["Se", "8j", 0.2488, 0.335, 0.7515]], "relaxed_in": "r²SCAN", "starting_structure": "a calculated one from the Alexandria database"}, "values": {"sites": {"Li1": {"Vzz_1e21_V_per_m2": 0.019, "asymmetry": 0.31, "Vzz_axis": "at 70° to its shortest bond (to Se)", "isotope": "7Li", "quadrupole_coupling_size_MHz": 0.018, "highest_NQR_line_MHz": 0.009}, "Li2": {"Vzz_1e21_V_per_m2": 0.015, "asymmetry": 0.44, "Vzz_axis": "at 50° to its shortest bond (to Se)", "isotope": "7Li", "quadrupole_coupling_size_MHz": 0.014, "highest_NQR_line_MHz": 0.007}, "Tb": {"Vzz_1e21_V_per_m2": null}, "Er": {"Vzz_1e21_V_per_m2": null}, "Se1": {"Vzz_1e21_V_per_m2": 0.5, "asymmetry": 0.89}, "Se2": {"Vzz_1e21_V_per_m2": 0.49, "asymmetry": 0.64}}}, "ground_state": {"method": "r²SCAN", "program": "our DFT code", "energy_above_hull_meV_per_atom": 0, "magnetic_order_without_4f_moments": "none"}, "notes_on_the_results": {"notes": ["In 10²¹ V/m², Vzz comes out as +1.07 (asymmetry 0.06) at Tb and +0.32 (asymmetry 0.74) at Er. That isn't given as a value, since the 4f electrons are frozen as a round shell, which leaves out their own gradient.", "Where the asymmetry is near 1, Vzz's sign and axis say little."]}, "run_times": {"this_property": ["Our DFT code, r²SCAN single point with electric field gradients (12 atoms, 135 k-points): 11 s on 4 vCPUs (AMD EPYC)."]}}